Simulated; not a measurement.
{"formula": "ZnSe", "space_group": "F-43m", "property": "the gap and the moments in a hybrid functional", "method": {"name": "a hybrid functional, starting from the crystal as relaxed in r²SCAN", "program": "dft", "settings": {"hybrid": "B3LYP"}, "run_in": "B3LYP", "as_run": ["The DFT code calculated the crystal as relaxed in r²SCAN, with no atom moved, in B3LYP, which has 20% exact exchange at every range, with parameters fitted to molecules."], "in_general": "Bands and any moments are made self-consistent in the hybrid from the ground state's magnetic order, with atoms held and without spin–orbit coupling. The less a crystal screens, the more exact exchange it needs. In our tests against 125 nonmagnetic solids' measured gaps, HSE06 was mostly nearer where PBE0 gave under 5 eV, which averaged 0.5 too wide. PBE0 was nearer above. Beyond 6.5 eV both fell short. The DFT code gives the levels and the moments, and our own scripts find the band edges among them."}, "notes": ["The DFT code calculated the crystal as relaxed in r²SCAN, with no atom moved, in B3LYP, which has 20% exact exchange at every range, with parameters fitted to molecules."], "values": {"band_gap_by_B3LYP_in_eV": 2.63}, "structure": {"cell": {"a": 5.666}, "sites": [["Zn", "4a", 0, 0, 0], ["Se", "4c", 0.25, 0.25, 0.25]], "relaxed_in": "r²SCAN", "starting_structure": "a measured one from the Crystallography Open Database"}, "notes_on_the_results": {"notes": ["Band gap (B3LYP): 2.63 eV, direct, at Γ. r²SCAN's own gap is 1.86 eV, and direct."]}, "run_times": {"this_calculation": ["B3LYP single point (2 atoms, 6×6×6 k-mesh): 3 s on 16 vCPUs (Intel Xeon)."]}}